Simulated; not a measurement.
{"formula": "Li2ZrF6", "space_group": "C2/c", "property": "band gap", "method": {"name": "HSE06, without phonons or spin–orbit coupling, but for the values that name the coupling", "program": "dft"}, "structure": {"cell": {"a": 10.033, "b": 7.813, "c": 5.101, "beta": 113.93}, "sites": [["Li", "8f", 0.2145, 0.0815, 0.4064], ["Zr", "4e", 0, 0.6823, 0.25], ["F", "8f", 0.1222, 0.4507, 0.1482], ["F", "8f", 0.1276, 0.124, 0.0024], ["F", "8f", 0.1267, 0.2413, 0.5503]], "relaxed_in": "r²SCAN", "starting_structure": "a calculated one from the Materials Project"}, "values": {"band_gap_eV": 7.96, "gap_type": "direct", "valence_top_at": "Γ", "conduction_bottom_at": "Γ", "least_direct_gap_eV": 7.96, "band_gap_with_spin_orbit_eV": 7.96}, "ground_state": {"method": "r²SCAN", "program": "dft", "energy_above_hull_meV_per_atom": 37, "band_gap_eV": 6.38, "magnetic_order": "none"}, "notes_on_the_results": {"notes": ["Spin–orbit coupling doesn't change the gap in r²SCAN on this structure, and so is taken not to change HSE06's.", "The remaining notes are on the crystal's structure and ground state.", "The crystal lies 37 meV per atom above another structure of this formula, a measured one (COD 8100295) in space group P2_1/c."], "on_the_method": {"known_error": "In our tests on 19 halides to which it gave over 6 eV, HSE06 was 2 eV narrower than the measured gap on average."}}, "run_times": {"this_property": ["HSE06 single point with band energies (18 atoms, 36 k-points, bands at 4 k-points): 19 s on 16 vCPUs (AMD EPYC).", "r²SCAN+SOC single point with band energies (18 atoms, 60 k-points, with a search for the band edges over many further k-points): 9 s on 16 vCPUs (AMD EPYC).", "Together these used 7.5 vCPU-minutes.", "Of these, the runs added for a study of the band edges with spin–orbit coupling (methods run: r²SCAN+SOC) used 2.4 vCPU-minutes.", "A calculation may also rest on runs that weren't added for it."]}}